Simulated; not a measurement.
{"formula": "CaMgAu6", "space_group": "Pmm2", "property": "Mössbauer parameters", "of": {"nucleus": "197Au"}, "method": {"name": "r²SCAN", "program": "dft", "known_error": "Those of linear gold(I) were 11 to 38% too small, and those of square-planar gold(III) up to 1.9 mm/s off, most of all where the measured one is near zero."}, "notes": ["Spin–orbit coupling is left out, which can move the gradients at and beside Au. In our tests it moved some heavy elements' by next to nothing, and Bi's in Bi₂Se₃ by over half.", "Where the asymmetry is near 1, the signs and Vzz's axis say little."], "caution": "Some of these results are doubtful; see the notes after them.", "structure": {"cell": {"a": 4.857, "b": 5.911, "c": 5.159}, "sites": [["Ca", "1a", 0, 0, 0], ["Mg", "1d", 0.5, 0.5, 0.3214], ["Au", "1b", 0, 0.5, 0.0015], ["Au", "1c", 0.5, 0, 0.353], ["Au", "2g", 0, 0.2606, 0.4947], ["Au", "2h", 0.5, 0.2585, 0.8313]], "relaxed_in": "r²SCAN", "starting_structure": "a calculated one from the Alexandria database"}, "values": {"sites": {"Au1": {"isomer_shift_mm_per_s": null, "quadrupole_splitting_mm_per_s": 2.26, "Vzz_1e21_V_per_m2": 21.2, "asymmetry": 0.17, "Vzz_axis": "along b (towards a neighbouring Ca)"}, "Au2": {"isomer_shift_mm_per_s": null, "quadrupole_splitting_mm_per_s": -0.37, "Vzz_1e21_V_per_m2": -3.38, "asymmetry": 0.42, "Vzz_axis": "along c"}, "Au3": {"isomer_shift_mm_per_s": null, "quadrupole_splitting_mm_per_s": 0.8, "Vzz_1e21_V_per_m2": 7.28, "asymmetry": 0.44, "Vzz_axis": "at 83° to its shortest bond (to Au)"}, "Au4": {"isomer_shift_mm_per_s": null, "quadrupole_splitting_mm_per_s": 0.78, "Vzz_1e21_V_per_m2": 6.34, "asymmetry": 0.99}}}, "ground_state": {"method": "r²SCAN", "program": "dft", "energy_above_hull_meV_per_atom": 40, "magnetic_order": "none"}, "notes_on_the_results": {"notes": ["The parameters are for atoms at rest. Velocities are for the γ ray of 77.3 keV. The splitting has the sign of eQVzz, for the ground level's tabulated quadrupole moment Q of +547 mb (Stone, IAEA, INDC(NDS)-0833, 2021). A site's number counts its element's sites in the structure's order.", "At Au1 the isomer shift comes out as +2.32 mm/s.", "At Au2 the isomer shift comes out as +1.52 mm/s.", "At Au2, a coarser mesh of k-points changes the quadrupole splitting by 0.04 mm/s.", "At Au3 the isomer shift comes out as +2.10 mm/s.", "At Au4 the isomer shift comes out as +2.08 mm/s.", "At Au4, a coarser mesh of k-points changes the quadrupole splitting by 0.04 mm/s.", "At Au4 the asymmetry is so near 1 that the quadrupole splitting and Vzz have no sign.", "By Löwdin's projections in the DFT code, Au1's d orbitals hold 9.77 electrons, and dxy + dx²−y² − (dxz + dyz)/2 − dz² is +0.03, with z along the axis of Vzz; Au3's d orbitals hold 9.76 electrons, and dxy + dx²−y² − (dxz + dyz)/2 − dz² is +0.02, with z along the axis of Vzz; Au4's d orbitals hold 9.76 electrons, and dxy + dx²−y² − (dxz + dyz)/2 − dz² is 0.00, with z along the axis of Vzz. These counts move charge from anions to cations, so they compare only between sites with like neighbours, and to about 0.03 electron. A positive imbalance makes Vzz more positive, but uneven p orbitals, which aren't counted, often outweigh it.", "The isomer shift is against a source in Pt, from the density at the nucleus by a straight line that is fitted to the measured shifts of 12 sites. It misses those by nearly a fifth of their range, so the shift isn't given as a value."]}, "run_times": {"this_property": ["r²SCAN single point with electric field gradients (8 atoms, 2,640 k-points): 3.9 min on 4 vCPUs (Intel Xeon).", "r²SCAN single point with electric field gradients on a coarser k-mesh as a check (8 atoms, 1,260 k-points): 87 s on 4 vCPUs (Intel Xeon).", "r²SCAN single point (8 atoms, 588 k-points): 59 s on 4 vCPUs (AMD EPYC).", "Together these used 25 vCPU-minutes."]}}